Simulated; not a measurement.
{"formula": "YMgNiCu", "space_group": "F-43m", "property": "Bader charges", "method": {"name": "r²SCAN, with Bader's analysis of the density", "program": "our DFT code", "known_error": "In our tests on over 100 crystals, our DFT code's and VASP's mean charges of an element differed by 0.01 e in the median, and by about 0.3 e at most, in perchlorates, where our DFT code's match a calculation with all the electrons."}, "notes": ["A Bader charge is not an oxidation state: in a salt it's usually smaller, and in an alloy it also counts how the atoms share the space.", "Our own script averages the atoms' charges, and gives any maximum of the density on a bond between two like atoms of a non-metal or metalloid to those atoms.", "Electrons between the atoms, as in an electride, count as an atom's unless the density has a maximum there."], "values": {"mean_charges_e": {"Y": 1.52, "Mg": 1.5, "Ni": -1.62, "Cu": -1.41}, "mean_basin_volumes_Å3": {"Y": 15.2, "Mg": 6.4, "Ni": 24.5, "Cu": 23.5}}, "structure": {"cell": {"a": 6.528}, "sites": [["Y", "4a", 0, 0, 0], ["Mg", "4b", 0.5, 0.5, 0.5], ["Ni", "4c", 0.25, 0.25, 0.25], ["Cu", "4d", 0.75, 0.75, 0.75]], "relaxed_in": "r²SCAN", "starting_structure": "a calculated one from the Alexandria database"}, "ground_state": {"method": "r²SCAN", "program": "our DFT code", "energy_above_hull_meV_per_atom": 99, "magnetic_order": "none"}, "run_times": {"this_property": ["Our DFT code, r²SCAN single point with Bader charges (4 atoms, 15×15×15 k-mesh): 10 s on 4 vCPUs (AMD EPYC)."]}}